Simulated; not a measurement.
{"formula": "Rb2HfCl6", "space_group": "Fm-3m", "property": "orbital make-up of the electronic states", "method": {"name": "r²SCAN+rVV10, with Löwdin's projections of the states", "program": "our DFT code", "known_error": "In our tests on 61 crystals, our DFT code and VASP agreed within 0.05 eV on a centre and 1 point on a share nine times in ten, but another choice of orbitals often changes a share by 10 to 60% of itself, and typically moves a centre by 0.1 eV, or by 0.3 for an early metal's d and 0.7 for a metal's p."}, "notes": ["Our DFT code projects the states on free atoms' orbitals, made orthogonal by Löwdin's method, and our own script averages over energy, so counts and shares are approximate.", "A shell's centre is the mean energy of the middle 80% of its filled states, over all its element's atoms, and its marks are the means around their 10% and 90% points. Its count includes its share of the bonds, so a formally empty shell has one too.", "Energies are from the valence-band top, and states are counted down to −17 eV. A shell may have gaps between its marks, so its centre is a mean and needn't be a level. Weight in a distant band can pull a mark far out, and the centre too.", "The shares of the highest filled and the lowest empty state are means over any states that are degenerate with them. Those within 0.3 eV can differ, since a flatter band nearby can outweigh that state.", "The rest of the states lies in shells that aren't named, such as most elements' outer s, or in no orbital, as between the atoms. Most metals' empty p shells aren't projected on, so their neighbours' counts and shares take in part of that weight.", "These states are calculated without spin–orbit coupling, which would split Hf 5d and Rb 4p.", "The remaining notes are on the crystal's structure and ground state.", "The gap of a halide in r²SCAN+rVV10 is typically 25 to 35% too narrow, by our tests.", "With spin–orbit coupling a gap in r²SCAN+rVV10 is usually too narrow, so it needn't be nearer the real one than the gap without."], "values": {"filled_shells": {"Rb 4p": {"electrons_per_atom": 6.0, "centre_eV": -8.52, "lower_mark_eV": -8.6, "upper_mark_eV": -8.5}, "Hf 5d": {"electrons_per_atom": 2.4, "centre_eV": null, "lower_mark_eV": null, "upper_mark_eV": -1.9}, "Cl 3p": {"electrons_per_atom": 5.5, "centre_eV": -1.35, "lower_mark_eV": -2.6, "upper_mark_eV": -0.3}}, "shares_within_0.3_eV_of_the_valence_band_top_percent": {"Cl 3p": 99, "the rest": 1}, "shares_within_0.3_eV_of_the_conduction_band_bottom_percent": {"Hf 5d": 75, "Cl 3p": 16, "the rest": 9}, "shares_of_the_highest_filled_state_percent": {"Cl 3p": 100}, "shares_of_the_lowest_empty_state_percent": {"Hf 5d": 73, "Cl 3p": 17, "the rest": 10}}, "structure": {"cell": {"a": 10.025}, "sites": [["Rb", "8c", 0.25, 0.25, 0.25], ["Hf", "4a", 0, 0, 0], ["Cl", "24e", 0.2442, 0, 0]], "relaxed_in": "r²SCAN+rVV10", "starting_structure": "a calculated one from the Alexandria database"}, "ground_state": {"method": "r²SCAN+rVV10", "program": "our DFT code", "energy_above_hull_meV_per_atom": 0, "magnetic_order": "none"}, "notes_on_the_results": {"notes": ["Part of Hf 5d lies far down, among the s bands, which pull its lower mark down to −13.5 eV, and can pull its centre too, which comes out at −3.55 eV, so neither is given as a value.", "The highest energy at which Rb 4p holds most of the states is −8.43 eV, and the next band begins 4.70 eV above that."]}, "run_times": {"this_property": ["Our DFT code, r²SCAN+rVV10 single point with density of states (9 atoms, 5×5×5 k-mesh, 10×10×10 k-mesh for the density of states): 9 s on 16 vCPUs (Intel Xeon)."]}}